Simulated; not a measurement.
{"formula": "La2YMgTe5", "space_group": "Cmc2_1", "property": "relaxed structure and formation energy", "method": {"name": "r²SCAN+rVV10", "program": "dft"}, "notes": ["A learned potential took the relaxation's first steps, and DFT finished it. No distortion of lower symmetry was looked for, except any that an order of spins or orbitals brings, so the crystal may be unstable against one.", "The values with spin–orbit coupling rest on a further run, with no atom moved. All the others leave it out.", "The hull is built from a list of measured and predicted phases of these elements, in the same method. Most of those were relaxed by a learned potential and then loosely by DFT, which in a few left the potential's cell as it was.", "In our tests the cohesive energies of 22 transition metals missed by 0.4 eV per atom on average, and a compound carries its elements' errors in proportion.", "The states at the Fermi level are averaged over about 0.1 eV.", "A label such as La1 counts that element's sites, in the structure's order.", "Our list of phases has no other structure of this formula, so none was compared."], "structure": {"cell": {"a": 4.404, "b": 19.025, "c": 13.557}, "sites": [["La", "4a", 0, 0.1129, 0], ["La", "4a", 0, 0.1322, 0.375], ["Y", "4a", 0, 0.2027, 0.6697], ["Mg", "4a", 0, 0.4472, 0.2331], ["Te", "4a", 0, 0.047, 0.6184], ["Te", "4a", 0, 0.2861, 0.0133], ["Te", "4a", 0, 0.3116, 0.3306], ["Te", "4a", 0, 0.3622, 0.6829], ["Te", "4a", 0, 0.4945, 0.9124]], "relaxed_in": "r²SCAN+rVV10", "before_relaxation": {"source": "a calculated one from the Alexandria database", "space_group": "Cmc2_1", "cell": {"a": 4.426, "b": 19.16, "c": 13.576}, "sites": [["La", "4a", 0, 0.1131, 0], ["La", "4a", 0, 0.1318, 0.3763], ["Y", "4a", 0, 0.2036, 0.6703], ["Mg", "4a", 0, 0.4449, 0.2299], ["Te", "4a", 0, 0.0486, 0.613], ["Te", "4a", 0, 0.2853, 0.013], ["Te", "4a", 0, 0.3107, 0.3322], ["Te", "4a", 0, 0.3631, 0.6835], ["Te", "4a", 0, 0.4958, 0.9103]]}}, "values": {"formation_energy_eV_per_atom": -1.599, "energy_above_hull_meV_per_atom": 38, "cohesive_energy_eV_per_atom": 4.61, "band_gap_eV": 0.0, "states_at_fermi_level_per_eV_per_atom": 0.32, "unenhanced_sommerfeld_coefficient_mJ_per_K2_per_mol_of_atoms": 0.75, "density_g_per_cm3": 6.02, "volume_Å3_per_atom": 31.55, "magnetic_order": "none", "formation_energy_with_spin_orbit_eV_per_atom": -1.59, "band_gap_with_spin_orbit_eV": 0.0, "states_at_fermi_level_with_spin_orbit_per_eV_per_atom": 0.32, "dimensions_of_bonding": 3, "is_polar": true, "nearest_neighbours_Å": {"Mg–Te": 2.67, "Y–Te": 3.04, "La–Te": 3.28}, "neighbours": {"La1 and La2": "8 Te at 3.28 to 3.68 Å", "Y": "6 Te (2 at 3.04, 2 at 3.06 and 2 at 3.11 Å) [YTe₆ octahedron, angles 85 to 94°]", "Mg": "5 Te (4 at 2.67 to 2.90 and 1 at 3.69 Å) and 2 Y at 3.70 Å [distorted MgTe₅ trigonal bipyramid; 1 more Te at 4.28 Å]", "Te1": "2 Mg at 2.70 Å (109° apart), 1 Y at 3.04 Å and 2 La at 3.44 and 3.68 Å", "Te2": "2 Y at 3.06 Å and 3 La (2 at 3.28 and 1 at 3.30 Å)", "Te3": "1 Mg at 2.90 Å, 2 Y at 3.11 Å and 3 La (1 at 3.47 and 2 at 3.49 Å)", "Te4": "1 Y at 3.04 Å, 4 La (2 at 3.35 and 2 at 3.41 Å) and 1 Mg at 3.69 Å", "Te5": "1 Mg at 2.67 Å and 4 La (2 at 3.30 and 2 at 3.37 Å)"}, "lowest_mixture_of_other_formulas": [{"formula": "La2Te3", "space_group": "Pnma", "share_of_atoms": 0.444, "formation_energy_eV_per_atom": -1.885, "structure_is_by_analogy": true}, {"formula": "Y5Te6", "space_group": "C2/m", "share_of_atoms": 0.244, "formation_energy_eV_per_atom": -1.663, "structure_is_from": "Alexandria"}, {"formula": "MgTe", "space_group": "P6_3mc", "share_of_atoms": 0.222, "formation_energy_eV_per_atom": -1.029, "structure_is_from": "the Materials Project"}, {"formula": "LaTe", "space_group": "Fm-3m", "share_of_atoms": 0.089, "formation_energy_eV_per_atom": -1.842, "structure_is_from": "the Materials Project"}], "energy_above_that_mixture_meV_per_atom": 38}, "notes_on_the_results": {"notes": ["Through its 8 Te, La1 shares faces with 3 La, edges with 3 La, 3 Y and 4 Mg, and corners with 4 La and 3 Y. Through its 8 Te, La2 shares faces with 3 La and 1 Y, edges with 3 La, 2 Y and 2 Mg, and corners with 4 La, 2 Y and 3 Mg. Through its 6 Te, Y shares a face with 1 La, edges with 5 La, 2 Y and 2 Mg, and corners with 5 La and 1 Mg. Through its 5 Te, Mg shares edges with 6 La and 2 Y, and corners with 3 La, 1 Y and 2 Mg (Mg–Te–Mg 109°).", "The formation energy is relative to double hcp La, hcp Y (ferromagnetic in r²SCAN+rVV10, unlike the real metal; the moments lower that metal by about 40 meV per Y atom), hcp Mg and trigonal Te.", "No lower state came from starting with parallel or opposed spins."], "on_the_method": {"known_error": "On compounds with a large volume per atom in our tests, it missed measured formation enthalpies by 0.06 eV per atom and volumes by 1.7% on average. Its competing phases and elements may have used any of our builds. Put on one zero, their energies agreed within 0.13 meV per atom in nine of ten, but about one magnetic run in fifty ended in another state."}}, "run_times": {"relaxation_and_ground_state": ["The learned potential PET-MAD, first guess at the structure, which DFT may not use (18 atoms): 16 s on 4 vCPUs (AMD EPYC).", "r²SCAN+rVV10 single point (18 atoms, 20 k-points, spin-polarised): 1.7 min on 4 vCPUs (Intel Xeon).", "r²SCAN+rVV10 single point, 11 runs: from 22 s (18 atoms, 81 k-points, spin-polarised, light settings) to 1.8 min (36 atoms, 40 k-points, spin-polarised, light settings) on 16 vCPUs, summing to 8.4 min.", "r²SCAN+rVV10 relaxation (18 atoms, 80 k-points, 7 steps): 2.6 min on 16 vCPUs (Intel Xeon).", "r²SCAN+rVV10 single point with band energies (18 atoms, 80 k-points, bands at 99 k-points): 57 s on 16 vCPUs (Intel Xeon).", "r²SCAN+rVV10 single point with density of states (18 atoms, 60 k-points, 480-point k-mesh for the density of states): 70 s on 16 vCPUs (Intel Xeon).", "r²SCAN+rVV10+SOC single point with density of states (18 atoms, 60 k-points, 480-point k-mesh for the density of states): 4.2 min on 16 vCPUs (Intel Xeon).", "Together these used 4.8 vCPU-hours."]}}